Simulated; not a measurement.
{"film": "amorphous In–Zn oxide (In:Zn = 1:1)", "defect": "one added H", "method": "Plane-wave PAW DFT in VASP 6.6.1, with the potentials In_d, Ga_d_GW, Zn, O and H, at 450 eV, in a periodic amorphous cell of about 72 metal atoms, made self-consistent at the one k-point (¼, ¼, ¼). Each run begins with a rough one in PBEsol, which in a charged cell gives a BRMIX warning, as it starts from neutral atoms. Every run is a single point at a structure that r²SCAN relaxed in our DFT code, in a cell that a learned potential had quenched. A defect's structure is a minimum from a search about one site. It needn't be the lowest there, nor its charge the stable one. The cell has one defect for about 100 O, and a uniform background cancels any charge. Its O are matched to the perfect film's by the least movement, which also names any vacant site, and a distance from the defect is from the nearest of that site and its H. The O K edge is the absorption of X-rays by one O's 1s electron, in the dipole approximation, as the mean of three polarisations. The cell is made self-consistent, without spin, with a whole 1s electron or half of one taken from that O and from the cell, in the meta-GGA r²SCAN or LAK. With that density held, the empty levels are found at four special k-points. A line's energy is its level, plus the cost in total energy of the whole hole in the same functional, plus one constant for each method, which puts crystalline ZnO's highest peak at 537.6 eV, the median of seven published spectra, which span 1.1 eV. Lines are Gaussians, 1 eV wide at half height, and there are no vibrations or excitations of a second electron. Everything is for 528 to 548 eV. The edge is where the cross-section first reaches 0.25 Mb, the mean energy is weighted by it, and a peak is a maximum that stands out by 3% of the highest. An initial-state shift is the depth of r²SCAN's 1s level with no hole, less the mean in the perfect cell. For that, the levels of the half of the atoms that lie furthest from the defect are aligned with the perfect cell's. The O is the hydroxyl's, or at a vacancy the one within 4 Å whose level the vacancy changes most, up or down. It's compared with the O at the same site of the perfect film. A film's spectrum would be the mean over all its O. The initial-state shifts aren't corrected for the charged defect's periodic images or background. In, Ga and Zn count as bonded to O within 2.65, 2.35 and 2.5 Å, and to H within 2.45, 2.2 and 2.25, and H to O within 1.3.", "film's_making": "The film is modelled by 7 cubic, periodic and stoichiometric cells of 162 atoms, with no surface and no hydrogen of their own. A learned potential cooled each from a melt, at 10 K/ps from 1,900 to 700 K, at no pressure. 5 more of this film's cells were dropped for beginning to crystallise. r²SCAN relaxed the cells to zero pressure, though a cube keeps a shear stress of about 1 GPa, and aged them: it put a vacancy (neutral, and +2) or a proton at each O, or a hydride beside each metal atom, relaxed, undid that and relaxed again, and kept any form that was over 0.04 eV lower with no O–O or metal–metal bond. A wider search can still find lower ones. A sputtered or ALD film isn't made so, and its structure may differ.", "known_errors": "At three sites in r²SCAN with a whole hole, a 3×3×3 mesh in place of the four k-points changed the cross-section by 1% on average, and moved the edge and peaks by at most 0.1 eV, though a faint peak can come or go. No larger cell was tried, and no second code has repeated a spectrum.", "lab_check": "Six measured peaks of crystalline β-Ga₂O₃, In₂O₃ and Mg(OH)₂ were compared with our nearest ones. On the scale that we had fixed beforehand, from the highest peaks of ZnO and MgO, r²SCAN's with a whole hole were 1.0 eV off on average, or 30% of the peaks' spacing, which misses our bar of 15%. That matched different peaks of MgO, so after seeing the spectra we set the scale here on ZnO alone. On it the miss is 0.5 eV (15%) with a whole hole in either functional, which is no fresh test. Half a hole does as well on the oxides, but gives no separate first peak in the hydroxide. The heights weren't checked, and we found no measured spectrum of a film like these or of a defect.", "series": "O K edges: added H atoms in amorphous In–Zn oxide (In:Zn = 1:1)", "cell": {"name": "cell 7, site 151", "atoms_with_no_defect": "In36 Zn36 O90", "side_Å": 12.81, "film's_density_g/cm³": 6.32}, "charge": "+1", "hydrogen_is": "a hydroxyl", "atoms_within_4_Å_of_the_defect_or_described_below,_by_their_numbers_in_this_cell,_xyz_in_Å": "H 162: 0.00 0.00 0.00; O 137: -0.23 0.20 0.93; O 145: -0.88 0.00 -1.61; In 27: -2.36 -0.23 -0.11; Zn 46: 0.45 2.11 1.05; In 31: 0.90 -1.17 2.26; O 107: 1.81 0.63 -1.95; Zn 47: 2.66 0.58 -0.28; In 20: 0.84 -1.17 -2.33; O 159: 2.53 -0.94 0.97; Zn 39: 0.29 1.69 -2.46; O 149: -2.60 1.84 0.20; O 129: 1.32 -2.84 -1.10; O 151: 2.41 2.20 1.02; O 155: 0.01 -3.07 1.53; O 84: 0.42 3.40 -0.39; Zn 44: -1.41 3.10 -0.76; O 118: -2.90 -1.95 0.89; O 156: -0.66 2.55 2.60; Zn 36: -0.26 -3.77 -0.30; Zn 53: -2.16 -0.62 -3.09; O 83: -0.97 -1.12 3.54; O 105: 1.77 0.49 3.47; Zn 56: 2.71 -2.83 0.36", "O": "atom 137", "is": "a hydroxyl's O", "neighbours_(and_how_many_O_each_metal_has)": "Zn at 2.03 Å (4 O), In at 2.22 Å (6 O), In at 2.41 Å (5 O); H at 0.980 Å", "from_the_defect_Å": 0.98, "in_the_perfect_film": "Zn at 1.92 Å (4 O), In at 2.09 Å (6 O), In at 2.13 Å (5 O)", "moved_from_there_Å": 0.11, "initial-state_shift_in_r²SCAN_eV": 0.91, "of_which_the_change_from_the_perfect_film_eV": 1.55, "absorption_in_the_perfect_film": {"cross-section_in_Mb_at_every_0.5_eV_from_528_eV": {"r²SCAN, whole hole": "0.00 0.00 0.00 0.01 0.03 0.08 0.19 0.33 0.47 0.72 0.95 0.90 0.71 0.60 0.62 0.65 0.69 0.69 0.65 0.64 0.66 0.66 0.64 0.59 0.50 0.45 0.44 0.43 0.42 0.42 0.46 0.49 0.45 0.38 0.35 0.35 0.35 0.36 0.36 0.33 0.30", "r²SCAN, half a hole": "0.00 0.00 0.01 0.03 0.07 0.15 0.25 0.33 0.48 0.72 0.91 0.91 0.79 0.73 0.72 0.75 0.81 0.79 0.75 0.78 0.79 0.81 0.82 0.73 0.63 0.58 0.57 0.53 0.50 0.53 0.58 0.57 0.49 0.43 0.41 0.40 0.41 0.44 0.41 0.35 0.32", "LAK, whole hole": "0.00 0.00 0.00 0.01 0.03 0.09 0.20 0.33 0.47 0.72 0.95 0.90 0.70 0.59 0.60 0.64 0.67 0.67 0.63 0.62 0.64 0.62 0.61 0.57 0.49 0.44 0.43 0.43 0.41 0.41 0.45 0.48 0.44 0.38 0.35 0.35 0.34 0.35 0.35 0.32 0.30"}, "peaks_in_eV_(and_Mb)": {"r²SCAN, whole hole": "533.1 (0.97), 536.3 (0.70), 538.1 (0.67), 543.4 (0.49)", "r²SCAN, half a hole": "533.2 (0.94), 536.0 (0.81), 538.8 (0.83), 543.2 (0.59), 546.5 (0.44)", "LAK, whole hole": "533.1 (0.96), 536.2 (0.68), 543.4 (0.48)"}, "edge_eV": {"r²SCAN, whole hole": 531.22, "r²SCAN, half a hole": 530.99, "LAK, whole hole": 531.2}, "mean_energy_eV": {"r²SCAN, whole hole": 538.43, "r²SCAN, half a hole": 538.53, "LAK, whole hole": 538.4}}, "absorption_with_the_defect": {"cross-section_in_Mb_at_every_0.5_eV_from_528_eV": {"r²SCAN, whole hole": "0.00 0.00 0.00 0.00 0.00 0.00 0.00 0.00 0.01 0.05 0.16 0.34 0.55 0.82 1.07 1.16 1.11 1.03 0.95 0.85 0.81 0.81 0.84 0.88 0.88 0.77 0.62 0.52 0.47 0.45 0.44 0.43 0.43 0.41 0.40 0.40 0.37 0.34 0.33 0.33 0.32", "r²SCAN, half a hole": "0.00 0.00 0.00 0.00 0.00 0.00 0.00 0.01 0.04 0.10 0.19 0.28 0.42 0.65 0.87 0.96 0.96 0.96 0.95 0.91 0.91 0.87 0.87 0.99 1.08 1.06 0.93 0.75 0.66 0.62 0.60 0.60 0.56 0.54 0.56 0.52 0.45 0.40 0.39 0.37 0.37", "LAK, whole hole": "0.00 0.00 0.00 0.00 0.00 0.00 0.00 0.00 0.01 0.04 0.14 0.32 0.52 0.77 1.05 1.20 1.17 1.05 0.95 0.87 0.80 0.77 0.80 0.85 0.85 0.76 0.62 0.51 0.46 0.44 0.43 0.41 0.43 0.42 0.40 0.39 0.37 0.34 0.33 0.32 0.31"}, "peaks_in_eV_(and_Mb)": {"r²SCAN, whole hole": "535.5 (1.16), 539.7 (0.89)", "r²SCAN, half a hole": "535.6 (0.97), 540.1 (1.08)", "LAK, whole hole": "535.6 (1.21), 539.8 (0.86)"}, "edge_eV": {"r²SCAN, whole hole": 533.26, "r²SCAN, half a hole": 533.35, "LAK, whole hole": 533.33}, "mean_energy_eV": {"r²SCAN, whole hole": 539.25, "r²SCAN, half a hole": 539.83, "LAK, whole hole": 539.26}}, "change_from_the_perfect_film_eV": {"edge": {"r²SCAN, whole hole": 2.04, "r²SCAN, half a hole": 2.36, "LAK, whole hole": 2.14}, "mean energy": {"r²SCAN, whole hole": 0.83, "r²SCAN, half a hole": 1.3, "LAK, whole hole": 0.86}}, "run_times": ["r²SCAN ground state, with core levels and field gradients, in VASP, 2 runs (162 to 163 atoms): 746 to 780 s each on 16 vCPUs (AMD EPYC).", "r²SCAN single point with a core hole, and its absorption at that density, in VASP, 2 runs (162 to 163 atoms): 2,005 to 2,215 s each on 16 vCPUs (AMD EPYC, Intel Xeon).", "r²SCAN single point with half a core hole, and its absorption at that density, in VASP, 2 runs (162 to 163 atoms): 2,065 to 3,031 s each on 16 vCPUs (AMD EPYC).", "LAK single point with a core hole, and its absorption at that density, in VASP, 2 runs (162 to 163 atoms): 2,433 to 2,448 s each on 16 vCPUs (Intel Xeon).", "LAK ground state, with core levels and field gradients, in VASP, 2 runs (162 to 163 atoms): 740 to 999 s each on 16 vCPUs (AMD EPYC)."]}